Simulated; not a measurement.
{"formula": "Ni", "space_group": "P6_3/mmc", "property": "plasma frequency and Fermi velocity", "method": {"name": "r²SCAN", "program": "The DFT code and BoltzTraP2 26.3.1", "known_error": "In our tests on 28 metals, its plasma frequencies missed the measured ones by 13% in the median and were mostly too high, most of all in the magnets Fe and FeSn, at 1.7 and 2.6 times the measured."}, "notes": ["BoltzTraP2 interpolated the bands from 675 irreducible k-points. The sums over the Fermi surface are at 300 K, without spin–orbit coupling. The plasma frequency is Drude's, unscreened. All electrons are taken to have one mean free path λ, which isn't calculated. Correlations that make electrons heavier are left out.", "These are the figures of the magnetic order that is given, and can change much with that order.", "The remaining notes are on the crystal's structure and ground state.", "A real form can lie above another if it is made at high pressure or temperature. DFT can also misrank two forms, as r²SCAN puts rutile above anatase, and hcp Co above bcc.", "r²SCAN can give a metal moments that are too large, or that the real one lacks, and can choose the wrong order."], "values": {"plasma_frequency_eV": 7.21, "rms_fermi_velocity_1e5_m_per_s": 3.7, "resistivity_times_mean_free_path_1e-16_ohm_m2": 4.73, "lowest_plasma_frequency_eV": 7.05, "highest_plasma_frequency_eV": 7.29, "resistivity_times_mean_free_path_along_best_axis_1e-16_ohm_m2": 4.37, "resistivity_times_mean_free_path_along_worst_axis_1e-16_ohm_m2": 5.66, "spin_polarisation_of_current_percent": 26}, "measured": ["Measured on Ni (Fm-3m): plasma energy 4.9 eV.", "Measured on Ni (Fm-3m): plasma energy 4.88 eV (Drude fit by eye to infrared optical constants).", "Measured on Ni (Fm-3m): product of resistivity and mean free path 18.3 10⁻¹⁶ Ω m² (film, 295 K, by Fuchs' model, Fuchs-Sondheimer fit of resistivity against thickness)."], "structure": {"cell": {"a": 2.446, "c": 4.071}, "sites": [["Ni", "2c", "1/3", "2/3", 0.25]], "relaxed_in": "r²SCAN", "starting_structure": "a calculated one from the Materials Project"}, "ground_state": {"method": "r²SCAN", "program": "dft", "energy_above_hull_meV_per_atom": 47, "magnetic_order": "ferromagnetic"}, "notes_on_the_results": {"notes": ["The plasma frequency is 7.29 eV in the ab plane and 7.05 along c, with a root mean square of 7.21.", "The resistivity times λ is 4.37 × 10⁻¹⁶ Ω m² in the ab plane and 5.66 along c, with a harmonic mean of 4.73.", "The mean plasma frequency is 5.72 eV for the majority spin and 4.39 eV for the minority spin, which add in squares. In these sums the two spins have 0.14 and 1.39 states per eV and atom, with root-mean-square velocities of 9.58 and 2.37 × 10⁵ m/s. With one relaxation time, the current's spin polarisation is 26%, in favour of the majority spin.", "The remaining notes are on the crystal's structure and ground state.", "The crystal lies 47 meV per atom above another structure of this formula, a measured one (COD 9013024) in space group Fm-3m."]}, "run_times": {"this_property": ["r²SCAN single point with band energies, 3 runs (2 atoms, 11,664 k-points, spin-polarised): from 30 s (bands at 280 k-points) to 33 s (bands at 675 k-points) on 4 vCPUs (AMD EPYC), summing to 95 s.", "BoltzTraP2, band interpolation and Boltzmann transport, 2 runs (2 atoms, 8 bands): 20 s (280 irreducible k-points) and 25 s (675 irreducible k-points) on 4 vCPUs (AMD EPYC).", "Together these used 9.3 vCPU-minutes."]}}